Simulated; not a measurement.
{"formula": "Sr2AcPaP4", "space_group": "P2/m", "property": "electric field gradients and quadrupole couplings", "method": {"name": "r²SCAN+rVV10", "program": "dft", "known_error": "In our tests on 74 crystals, 83 quadrupole couplings of various elements lay typically 10% from the measured ones, and within 25% four times in five, though small ones can be far off."}, "notes": ["The gradients are for atoms at rest. Vzz is the tensor's principal value of largest size. A coupling is the size of eQVzz/h, for the isotope's tabulated quadrupole moment Q (Stone, IAEA, INDC(NDS)-0833, 2021). A site's number counts its element's sites in the structure's order.", "Spin–orbit coupling is left out, which can move the gradients at and beside Pa. In our tests it moved some heavy elements' by next to nothing, and Bi's in Bi₂Se₃ by over half.", "We haven't compared a gradient at Ac with measurement, so the known error doesn't cover it.", "The remaining notes are on the crystal's structure and ground state.", "Few compounds of Pa have been made, so a missing competing phase is likelier than usual."], "caution": "Some of these results are doubtful; see the notes after them.", "values": {"sites": {"Sr1": {"Vzz_1e21_V_per_m2": -1.7, "asymmetry": 0.47, "Vzz_axis": "at 42° to its shortest bond (to P)", "isotope": "87Sr", "quadrupole_coupling_size_MHz": 12.5, "highest_NQR_line_MHz": 2.05}, "Sr2": {"Vzz_1e21_V_per_m2": -2.54, "asymmetry": 0.84, "Vzz_axis": "at 43° to its shortest bond (to P)", "isotope": "87Sr", "quadrupole_coupling_size_MHz": 18.8, "highest_NQR_line_MHz": 2.94}, "Ac": {"Vzz_1e21_V_per_m2": 14.5, "asymmetry": 0.83}, "Pa": {"Vzz_1e21_V_per_m2": null}, "P1": {"Vzz_1e21_V_per_m2": 0.78, "asymmetry": 0.97}, "P2": {"Vzz_1e21_V_per_m2": -1.27, "asymmetry": 0.73}}}, "structure": {"cell": {"a": 7.412, "b": 4.285, "c": 7.444, "beta": 109.36}, "sites": [["Sr", "1a", 0, 0, 0], ["Sr", "1f", 0, 0.5, 0.5], ["Ac", "1e", 0.5, 0.5, 0], ["Pa", "1g", 0.5, 0, 0.5], ["P", "2m", 0.2728, 0, 0.7289], ["P", "2n", 0.2805, 0.5, 0.2811]], "relaxed_in": "r²SCAN+rVV10", "starting_structure": "a calculated one from the Alexandria database"}, "ground_state": {"method": "r²SCAN+rVV10", "program": "dft", "energy_above_hull_meV_per_atom": 42, "magnetic_order": "none"}, "notes_on_the_results": {"notes": ["In 10²¹ V/m², Vzz comes out as +16.5 (asymmetry 0.76) at Pa. That isn't given as a value, since the f shell may be partly filled, and this calculation can't be relied on for which of its orbitals are filled.", "Where the asymmetry is near 1, Vzz's sign and axis say little.", "The remaining notes are on the crystal's structure and ground state.", "At its size, the gap in r²SCAN+rVV10 is typically 20 to 40% too narrow, by our tests, and can be under half the real one."]}, "run_times": {"this_property": ["r²SCAN+rVV10 single point with electric field gradients (8 atoms, 168 k-points): 88 s on 4 vCPUs (Intel Xeon)."]}}